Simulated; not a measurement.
{"formula": "TlMn2Br6", "space_group": "P-31m", "property": "band gap", "method": {"name": "HSE06, without phonons or spin–orbit coupling, but for the values that name the coupling", "program": "dft", "known_error": "In our tests on 44 magnetic insulators of 3d metals, HSE06 missed the measured gap, mostly an edge of absorption, by 0.7 eV on average, and was usually too wide."}, "notes": ["Whether the gap is direct is judged in the zone of the magnetic cell, which is twice as large as the crystal's primitive cell and folds its bands.", "HSE06 can hold up moments and open a false gap in a compound that is really a metal, as many with one d electron or a mixed valence are.", "That is with the moments along c, and is only an estimate, since a magnet's band edges may be other states in the two methods.", "The remaining notes are on the crystal's structure and ground state.", "r²SCAN+U+rVV10 can choose the wrong magnetic order, or give one to a crystal that really has none."], "caution": "The crystal's structure or ground state is in some doubt; see the notes after the results.", "structure": {"cell": {"a": 6.855, "c": 13.157}, "sites": [["Tl", "1a", 0, 0, 0], ["Tl", "1b", 0, 0, 0.5], ["Mn", "4h", "1/3", "2/3", 0.2588], ["Br", "6k", 0.3452, 0, 0.3807], ["Br", "6k", 0.3681, 0, 0.8493]], "relaxed_in": "r²SCAN+U+rVV10 (U = 1.7 eV on Mn)", "starting_structure": "a calculated one from the Alexandria database"}, "values": {"band_gap_eV": 0.58, "gap_type": "indirect", "least_direct_gap_eV": 0.83, "band_gap_with_spin_orbit_eV": 0.58, "sizes_of_the_largest_moments_within_atomic_spheres_μB": {"Mn": 4.5}}, "ground_state": {"method": "r²SCAN+U+rVV10", "program": "dft", "energy_above_hull_meV_per_atom": 55, "band_gap_eV": 0.26, "band_gap_with_spin_orbit_eV": 0.26, "magnetic_order": "antiferromagnetic"}, "notes_on_the_results": {"notes": ["Spin–orbit coupling doesn't change the gap in r²SCAN+U+rVV10 on this structure, and so is taken not to change HSE06's.", "The coupling changes the ground state's gap by at most a third, and on average narrows its direct gaps by under a third of the least one, so the bands are taken not to be inverted by it.", "The remaining notes are on the crystal's structure and ground state.", "The crystal's relaxation began in space group P-31m with 9 atoms in the primitive cell, and didn't keep that symmetry.", "Against the structure on which the magnetic orders were first compared, the lowest one's relaxation strains the crystal by up to 1.6% and shifts atoms by up to 0.24 Å.", "The ground state's band edges weren't searched for again with spin–orbit coupling, so its gap with that may be too wide."]}, "run_times": {"this_property": ["HSE06 single point with band energies, 3 runs (36 atoms, 9 k-points, spin-polarised): from 2.1 min (bands at 5 k-points) to 2.8 min (bands at 6 k-points) on 32 vCPUs (Intel Xeon), summing to 7.3 min.", "PBEsol+U single point, 2 runs (36 atoms, 9 k-points, spin-polarised): 33 to 45 s each on 4 vCPUs (Intel Xeon).", "PBEsol+U search for the lowest filling of the orbitals (36 atoms, 9 k-points, spin-polarised, light settings): 2.8 min on 4 vCPUs (Intel Xeon).", "Together these used 4.2 vCPU-hours."]}}